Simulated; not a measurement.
{"formula": "SrIrCuGa", "space_group": "R3m", "property": "Mössbauer parameters", "of": {"nucleus": "193Ir"}, "method": {"name": "r²SCAN", "program": "dft", "known_error": "These runs use's own PAW data, which differ from the ground state's."}, "notes": ["Spin–orbit coupling is left out, which can move the gradients at and beside Ir. In our tests it moved some heavy elements' by next to nothing, and Bi's in Bi₂Se₃ by over half."], "structure": {"cell": {"a": 4.308, "c": 15.968}, "sites": [["Sr", "3a", 0, 0, 0], ["Ir", "3a", 0, 0, 0.1921], ["Cu", "3a", 0, 0, 0.8136], ["Ga", "3a", 0, 0, 0.5156]], "relaxed_in": "r²SCAN", "starting_structure": "a calculated one from the Alexandria database"}, "values": {"sites": {"Ir": {"isomer_shift_mm_per_s": 0.71, "quadrupole_splitting_mm_per_s": 3.47, "Vzz_1e21_V_per_m2": 22.5, "asymmetry": 0, "Vzz_axis": "along c"}}}, "ground_state": {"method": "r²SCAN", "program": "dft", "energy_above_hull_meV_per_atom": 58, "magnetic_order": "none"}, "notes_on_the_results": {"notes": ["The parameters are for atoms at rest. Velocities are for the γ ray of 73 keV. The splitting has the sign of eQVzz, for the ground level's tabulated quadrupole moment Q of +751 mb (Stone, IAEA, INDC(NDS)-0833, 2021).", "By Löwdin's projections in the DFT code, Ir's d orbitals hold 8.29 electrons, and dxy + dx²−y² − (dxz + dyz)/2 − dz² is −0.20, with z along the axis of Vzz. These counts move charge from anions to cations, so they compare only between sites with like neighbours, and to about 0.03 electron. A positive imbalance makes Vzz more positive, but uneven p orbitals, which aren't counted, often outweigh it.", "The isomer shift is against Ir metal, from the density at the nucleus by a straight line that is fitted to the measured shifts of 7 sites. So few sites make the known error itself unsure, and five of them are complex ions, which we calculated in salts of our own choice."]}, "run_times": {"this_property": ["r²SCAN single point with electric field gradients (4 atoms, 12,544 k-points): 3.0 min on 4 vCPUs (Intel Xeon).", "r²SCAN single point with electric field gradients on a coarser k-mesh as a check (4 atoms, 5,324 k-points): 97 s on 4 vCPUs (Intel Xeon).", "r²SCAN single point (4 atoms, 2,560 k-points): 46 s on 4 vCPUs (AMD EPYC).", "Together these used 22 vCPU-minutes."]}}